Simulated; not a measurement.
{"material": "amorphous C₄₃Si₃₆H₂₁ at 2.476 g/cm³", "family": "covalent amorphous films", "design": {"base": "C", "second": "Si", "second_percent": 36, "third": "H", "third_percent": 21, "fourth": null, "fourth_percent": 0, "packing": 101}, "nominal_atomic_percent": {"C": 43.0, "H": 21.0, "Si": 36.0}, "method": "One cell of this glass, which learned potentials quenched from the melt and DFT then relaxed. One cell's values scatter about the glass's. Springs hindered gas molecules from forming while it was hot, and where there is Si they also hinder any O from bonding to C or H. The density is an input. So fast a quench leaves far more dangling bonds than a real film has, and the composition may really crystallise or unmix. VASP then calculated the cells in r²SCAN+rVV10 at one k-point, without spin. A cell counts as relaxed if no force is over 0.15 eV/Å. A learned potential proposes how the ions follow a strain or a field, and directions in which it slides are pinned. That can leave one cell's modulus a fifth too high. The moduli are Voigt's averages, an upper bound. Neighbours are counted within 0.4 Å of the sum of their covalent radii but not across four-membered rings, and their means are over the atoms other than hydrogen. The mean bond length averages each kind of bond's median, and leaves out bonds to hydrogen. The formation energy is from the elements' crystals and molecules, whose runs had their own cutoff and k-meshes, with no correction. The electrons' responses are plain r²SCAN's. The spectrum is of independent electrons on a finer mesh, with the empty bands raised by HSE06's shift. The index is at 633 nm, from ε∞ in a finite field, with that spectrum's dispersion. A defect's absorption can pull a cell's index below √ε∞.", "check_against_measurements": {"summary": "Against measurements on deposited films, at their measured densities, this method's mean error, and its root-mean-square error in a change, were: Young's modulus 15% high and 31% (9 cases, and 4 with no value); index 31% high and 76% (10 cases, and 7 with no value); dielectric constant κ 4% low and 23% (13 cases, and 1 with no value). Over amorphous materials of all sorts, they were 1% high and 2% for 50 bond lengths, and 1% high and 13% for 53 coordination numbers. The index did no better than predicting no change. No formation energy or thermal conductivity was compared.", "properties": {"Young's modulus": {"bar": "missed, with an error in a change of 31%, against a bar of 22% and 143% for predicting no change", "least_change_taken_as_resolved": "37%"}, "dielectric constant κ": {"bar": "missed, with an error in a change of 23%, against a bar of 15% and 40% for predicting no change", "least_change_taken_as_resolved": "27%"}, "mean bond length": {"bar": "missed, with an error in a change of 2.7% among films, against a bar of 2% and 22% for predicting no change", "least_change_taken_as_resolved": "4%"}, "mean coordination number": {"bar": "missed, with an error in a change of 13% (15% among films), against a bar of 10% and 69% for predicting no change", "least_change_taken_as_resolved": "17%"}}, "failed": {"refractive index": "an error in a change of 76%, against a bar of 3.5% and 18% for predicting no change"}}, "atoms_in_the_cell": {"C": 49, "H": 24, "Si": 41}, "density_g_per_cm3": 2.476, "youngs_modulus_gpa": 214.303, "mean_coordination": 3.933, "mean_bond_length_angstrom": 1.884, "formation_energy_ev_per_atom": 0.095, "pressure_gpa": -3.04, "static_dielectric_constant": 8.685, "refractive_index": 2.553, "bulk_modulus_gpa": 116.245, "shear_modulus_gpa": 89.836, "electronic_dielectric_constant": 5.892, "hse06_gap_between_levels_at_gamma_ev": 1.227, "failures": [], "structure_from_the_learned_potential": {"cubic_cell_side_angstrom": 10.577, "positions_angstrom": {"C": [[9.273, 2.461, 7.75], [6.748, 9.283, 9.972], [5.915, 1.325, 8.391], [6.542, 3.785, 7.359], [4.407, 5.532, 6.036], [0.803, 6.152, 4.214], [8.23, 2.281, 3.222], [1.257, 7.404, 9.567], [1.878, 2.371, 9.024], [5.08, 9.18, 6.655], [1.021, 0.077, 7.853], [2.6, 3.651, 4.142], [0.096, 7.08, 1.799], [4.473, 4.481, 9.319], [3.36, 9.417, 4.125], [6.095, 6.512, 0.444], [4.003, 7.414, 9.09], [6.611, 3.831, 4.544], [7.66, 4.618, 9.621], [3.752, 1.371, 6.272], [2.248, 7.728, 6.511], [5.134, 1.308, 3.43], [0.159, 1.101, 2.382], [4.908, 6.766, 5.139], [6.167, 3.782, 1.603], [3.052, 6.54, 1.618], [7.626, 8.592, 5.06], [8.999, 8.212, 4.399], [8.818, 9.834, 7.641], [1.298, 1.771, 10.11], [10.205, 3.383, 4.758], [1.442, 4.588, 6.974], [9.992, 6.537, 7.041], [8.711, 4.99, 1.564], [3.604, 3.947, 3.004], [0.999, 4.087, 1.846], [6.923, 1.06, 5.867], [9.984, 9.838, 10.495], [9.127, 5.311, 6.915], [9.746, 0.443, 5.388], [5.511, 6.57, 3.627], [8.393, 5.399, 3.019], [10.57, 4.739, 9.689], [9.007, 7.345, 9.864], [4.117, 2.846, 6.528], [3.095, 4.765, 10.028], [2.083, 8.989, 3.349], [9.192, 2.28, 0.415], [6.429, 6.772, 7.859]], "H": [[1.013, 0.448, 2.535], [9.428, 7.458, 6.922], [4.881, 8.544, 1.766], [1.199, 9.315, 3.901], [4.52, 0.129, 10.454], [2.135, 9.834, 10.321], [9.785, 8.335, 5.146], [4.204, 4.795, 3.323], [10.504, 10.248, 5.214], [4.009, 2.117, 1.062], [4.205, 9.282, 3.441], [3.463, 0.241, 8.625], [8.173, 10.537, 1.785], [6.377, 7.24, 3.612], [6.824, 9.113, 0.481], [2.429, 2.546, 4.205], [5.396, 0.431, 2.823], [6.958, 8.899, 4.243], [1.096, 9.706, 7.308], [9.586, 9.118, 7.302], [2.064, 9.531, 2.397], [9.205, 9.034, 3.701], [6.547, 1.169, 0.448], [4.771, 8.961, 7.68]], "Si": [[2.979, 4.202, 5.936], [0.963, 10.537, 9.738], [4.74, 2.699, 2.218], [6.707, 1.982, 4.24], [5.523, 4.028, 5.919], [2.568, 1.065, 7.778], [0.906, 4.322, 3.759], [3.735, 8.287, 5.585], [4.707, 5.959, 7.951], [9.151, 3.406, 9.482], [3.689, 0.713, 4.505], [4.862, 7.055, 1.884], [0.439, 2.456, 1.095], [2.443, 7.884, 8.241], [9.833, 1.673, 3.957], [5.969, 4.669, 10.506], [9.654, 6.73, 3.436], [10.328, 6.424, 8.892], [6.504, 5.02, 3.149], [7.955, 6.07, 0.187], [1.054, 6.384, 6.127], [9.384, 0.521, 1.15], [8.118, 10.207, 5.913], [8.495, 3.928, 4.194], [7.533, 5.233, 7.851], [8.526, 9.146, 9.369], [5.862, 7.653, 9.496], [5.382, 0.44, 6.776], [8.036, 3.181, 1.577], [5.894, 0.367, 9.959], [10.455, 8.056, 0.253], [6.279, 7.754, 6.214], [1.649, 4.207, 8.896], [10.458, 5.254, 1.01], [2.745, 4.653, 1.426], [5.06, 3.044, 8.209], [9.963, 0.764, 7.283], [2.825, 6.63, 10.333], [7.385, 2.169, 7.362], [1.691, 7.199, 2.802], [10.171, 3.827, 6.602]]}}, "structure_relaxed_by_dft": {"cubic_cell_side_angstrom": 10.577, "positions_angstrom": {"C": [[9.271, 2.457, 7.757], [6.753, 9.284, 9.976], [5.924, 1.326, 8.397], [6.532, 3.786, 7.363], [4.392, 5.53, 6.043], [0.811, 6.153, 4.205], [8.249, 2.301, 3.243], [1.254, 7.395, 9.573], [1.885, 2.382, 9.016], [5.078, 9.171, 6.646], [1.011, 0.064, 7.868], [2.597, 3.633, 4.156], [0.099, 7.077, 1.789], [4.478, 4.474, 9.329], [3.35, 9.429, 4.106], [6.097, 6.514, 0.44], [4.009, 7.412, 9.09], [6.587, 3.82, 4.539], [7.665, 4.628, 9.622], [3.727, 1.382, 6.257], [2.235, 7.743, 6.515], [5.143, 1.295, 3.42], [0.182, 1.101, 2.378], [4.903, 6.764, 5.133], [6.174, 3.792, 1.61], [3.055, 6.552, 1.635], [7.612, 8.596, 5.053], [8.988, 8.228, 4.371], [8.8, 9.833, 7.647], [1.315, 1.785, 10.115], [10.232, 3.353, 4.768], [1.427, 4.587, 6.985], [9.972, 6.542, 7.013], [8.723, 4.989, 1.575], [3.613, 3.946, 3.038], [1.013, 4.094, 1.855], [6.925, 1.066, 5.866], [9.995, 9.839, 10.489], [9.075, 5.299, 6.819], [9.748, 0.444, 5.389], [5.512, 6.562, 3.62], [8.398, 5.405, 3.041], [10.568, 4.746, 9.688], [9.004, 7.343, 9.857], [4.103, 2.842, 6.527], [3.094, 4.771, 10.044], [2.064, 9.002, 3.333], [9.193, 2.29, 0.429], [6.438, 6.769, 7.855]], "H": [[1.041, 0.448, 2.53], [9.424, 7.468, 6.84], [4.879, 8.561, 1.745], [1.173, 9.347, 3.871], [4.502, 0.125, 10.448], [2.147, 9.807, 10.326], [9.784, 8.368, 5.113], [4.212, 4.794, 3.368], [10.507, 10.242, 5.231], [4.015, 2.115, 1.07], [4.194, 9.25, 3.419], [3.499, 0.267, 8.621], [8.182, 10.532, 1.81], [6.399, 7.213, 3.609], [6.828, 9.102, 0.488], [2.386, 2.534, 4.21], [5.398, 0.436, 2.777], [6.921, 8.91, 4.248], [1.064, 9.681, 7.341], [9.571, 9.117, 7.299], [2.058, 9.513, 2.358], [9.173, 9.047, 3.657], [6.532, 1.172, 0.476], [4.763, 8.961, 7.678]], "Si": [[2.952, 4.201, 5.946], [0.981, 10.549, 9.758], [4.75, 2.721, 2.221], [6.729, 1.991, 4.237], [5.516, 4.026, 5.923], [2.559, 1.055, 7.773], [0.904, 4.315, 3.759], [3.722, 8.279, 5.583], [4.723, 5.944, 7.946], [9.15, 3.424, 9.483], [3.794, 0.664, 4.545], [4.873, 7.067, 1.875], [0.444, 2.469, 1.094], [2.437, 7.871, 8.252], [9.847, 1.671, 3.955], [5.98, 4.671, 10.5], [9.656, 6.73, 3.433], [10.305, 6.419, 8.864], [6.514, 5.019, 3.147], [7.964, 6.07, 0.191], [1.033, 6.39, 6.118], [9.393, 0.516, 1.15], [8.115, 10.207, 5.915], [8.504, 3.967, 4.287], [7.543, 5.224, 7.846], [8.531, 9.137, 9.371], [5.877, 7.652, 9.49], [5.397, 0.431, 6.789], [8.048, 3.193, 1.602], [5.891, 0.366, 9.973], [10.457, 8.047, 0.239], [6.281, 7.737, 6.219], [1.655, 4.219, 8.908], [10.462, 5.253, 1.015], [2.762, 4.663, 1.445], [5.052, 3.042, 8.214], [9.955, 0.756, 7.3], [2.831, 6.639, 10.348], [7.389, 2.177, 7.362], [1.687, 7.196, 2.804], [10.162, 3.828, 6.601]]}}, "run_times": ["melt and quenches on learned NEPs in LAMMPS, and an anneal on PET-MAD-S 1.6, 6 runs (114 to 116 atoms): 4,704 to 4,871 s each on 4 vCPUs (AMD EPYC).", "r²SCAN+rVV10 relaxation in VASP, 6 runs (114 to 116 atoms): 306 to 558 s each on 16 vCPUs (AMD EPYC).", "r²SCAN response to a field in VASP, with no result, 2 runs: 52 to 77 s each on 16 vCPUs (AMD EPYC, Intel Xeon).", "r²SCAN+rVV10 elastic constants in VASP, 6 runs (114 to 116 atoms): 592 to 1,131 s each on 16 vCPUs (AMD EPYC, Intel Xeon).", "HSE06 levels in VASP, 4 runs (114 to 116 atoms): 85 to 640 s each on 16 vCPUs (AMD EPYC, Intel Xeon).", "r²SCAN optical spectrum in VASP, 4 runs (114 to 116 atoms): 251 to 632 s each on 16 vCPUs (AMD EPYC, Intel Xeon).", "r²SCAN response to a field in VASP, 2 runs (114 atoms): 562 to 631 s each on 16 vCPUs (Intel Xeon).", "r²SCAN+rVV10 force constants in VASP, 2 runs (114 atoms): 346 to 650 s each on 16 vCPUs (AMD EPYC)."]}